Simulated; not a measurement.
{"formula": "TlBiVCl6", "space_group": "P-31c", "property": "effective masses", "method": {"name": "r²SCAN+U+rVV10 without spin–orbit coupling or phonons, as the bare bands' conductivity masses, averaged over each edge's carriers at 300 K", "program": "The DFT code and BoltzTraP2 26.3.1"}, "notes": ["A carrier's mass is the harmonic mean over directions.", "The distance to the next band is the least at one k-point, among the states within 0.1 eV of the edge.", "The masses are averaged over magnetic domains.", "The moments are held in their order, which a real crystal may have lost at 300 K. Another order, even of nearly the same energy, can halve or double a heavy mass.", "These masses can depend strongly on the U, and with the same U two codes differed by a quarter in one of our tests. Real carriers in such a crystal may hop as small polarons, which are left out.", "The remaining notes are on the crystal's structure and ground state.", "In our tests on five chlorides and bromides, the gap in r²SCAN with a U was up to 1.5 eV too narrow.", "With spin–orbit coupling a gap in r²SCAN+U+rVV10 is usually too narrow, so it needn't be nearer the real one than the gap without.", "r²SCAN+U+rVV10 can choose the wrong magnetic order, or give one to a crystal that really has none."], "caution": "Some of these results are doubtful; see the notes after them.", "values": {"electron_mass_mₑ": 2.7, "electron_masses_by_direction_mₑ": {"in the ab plane": 2.6, "along c": 2.8}, "electron_density_of_states_mass_mₑ": 2.1, "effective_density_of_conduction_states_at_300_K_per_cm3": 7.4e+19, "distance_to_the_next_conduction_band_of_its_spin_eV": 0.0, "hole_mass_mₑ": 14, "hole_masses_by_direction_mₑ": {"in the ab plane": 21, "along c": 8.0}, "hole_density_of_states_mass_mₑ": 6.6, "effective_density_of_valence_states_at_300_K_per_cm3": 4.3e+20, "distance_to_the_next_valence_band_of_its_spin_eV": 0.0}, "structure": {"cell": {"a": 6.795, "c": 13.451}, "sites": [["Tl", "2b", 0, 0, 0], ["Bi", "2c", "1/3", "2/3", 0.25], ["V", "2d", "2/3", "1/3", 0.25], ["Cl", "12i", 0.0241, 0.3826, 0.6398]], "relaxed_in": "r²SCAN+U+rVV10 (U = 1 eV on V)", "starting_structure": "a calculated one from the Alexandria database"}, "ground_state": {"method": "r²SCAN+U+rVV10", "program": "dft", "energy_above_hull_meV_per_atom": 40, "magnetic_order": "antiferromagnetic", "kind_of_order_is_decided_in_this_method": false}, "notes_on_the_results": {"notes": ["Spin–orbit coupling, which is left out, takes much of r²SCAN+U+rVV10's gap, so the real masses may be far from these, and even several times lighter.", "The magnetic cell is twice as large as the crystal's primitive cell. That folds the bands, so the next band can be the same one, brought from another wavevector.", "The remaining notes are on the crystal's structure and ground state.", "The magnetic order is undecided, since the lowest states are too close to rank with confidence.", "The gap depends on the order: in r²SCAN+U+rVV10 and on the same k-points, another state, with a net moment of 3.0 μB per formula unit, has a gap that is 0.06 eV narrower.", "The ground state's band edges weren't searched for again with spin–orbit coupling, so its gap with that may be too wide."], "on_the_method": {"known_error": "We have no test on magnets or on bands as narrow as its holes', whose masses depend strongly on the functional and the U, and whose real carriers often hop as small polarons."}}, "run_times": {"this_property": ["r²SCAN+U+rVV10 single point with band energies, 8 runs (36 atoms, 54 k-points, spin-polarised): from 99 s (bands at 20 k-points) to 6.4 min (bands at 160 k-points) on 16 vCPUs (Intel Xeon), summing to 35 min.", "BoltzTraP2, band interpolation and Boltzmann transport (36 atoms, 30 bands, 327 irreducible k-points): 14 s on 4 vCPUs (Intel Xeon).", "Together these used 9.2 vCPU-hours."]}}